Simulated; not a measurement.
{"material": "amorphous SiO₂/largely crystalline HfO₂ with an oxide layer of 50% Dy and 50% In, at 3.6×10¹⁴ cations/cm²", "family": "thinner and thicker dipole layers between amorphous silica and largely crystalline hafnia", "design": {"dopant": "Dy", "codopant": "In", "share": 50, "cations": 4}, "added_cations_1e14_per_cm2": {"Dy": 1.81, "In": 1.81}, "method": "Learned potentials made this structure. NEP89 quenched the two films, and PET-MAD relaxed them, and then, with every mass set to 25 u, melted the middle of the stack at 5000 K, held it at 3200 K for 4.5 ps, cooled it to 1400 K in 9 ps and then to 100 K, and relaxed it. r²SCAN in our DFT code at 500 eV (PAW, Γ point, dipole correction) then relaxed it for up to 12 steps, towards 0.12 eV/Å. Atoms tagged 0 stayed where the potentials put them, and those tagged 2 moved as one body. The undoped stacks' and crystalline oxides' values were calculated beforehand in our DFT code, with the same PAW files. A threshold shift is the vacuum step of a blank, which is the same stack with a layer of HfO₂, less this stack's. The learned potential is poor for open 4f shells, so it melted Y in place of Dy, and only the DFT relaxation tells the two apart. There Dy is trivalent, with its 4f electrons held in the core, so their levels are left out of the gap. The blank's layer has as many cations as this one. What HSE06 adds to the blank is taken from a blank with eight. No cell was tested for whether bonds still join the silica to the hafnia.", "check_against_measurements": "At this dose the method failed its check. With La, Al and Y, mean shifts from the blank were 0.165 V off, where predicting no shift gives 0.166, though the three came out in the measured order. From the stack with no layer, which wasn't the check's zero, they were 0.05 V off. The measured values were interpolated or scaled from other doses, and the other elements and quantities are unchecked at this one. Measured with Dy alone, in other stacks: about −0.25 V from a 1 nm cap, of which an unknown share reached the interface (Van Elshocht et al., Journal of Vacuum Science and Technology B 27, 209, 2009). No measured shift was compared for In.", "limits": "There is no silicon channel, gate metal or fixed charge, and the layer was put at the interface by hand. The potentials have no explicit long-range electrostatics. PET-MAD's energies favour large dipoles more than r²SCAN's do, so it probably exaggerates differences between layers. The slab's free faces can set its gap. The melt's height is fixed by an assumed volume for each oxide, which the added thickness mostly repeats.", "note": "This is one small glass. Its step scatters from glass to glass by 0.6 to 1.2 V, depending on the layer, so only the mean of many is a prediction. A state's shares are as our DFT code divides it among the atoms, and another division would give other shares.", "caution": "Some of these results are doubtful; see the notes after them.", "zero_of_the_shifts": "The blank only adds HfO₂ to HfO₂, which should shift nothing, yet its vacuum step lies 0.21 ± 0.05 V from that of the stack with no layer, for an unknown cause. So the zero of these shifts is unsure by about that much, and those from the blank were mostly more negative than the measured ones. This layer's mean shift is negative from the blank and positive from the stack with no layer, so the calculation doesn't show which way it moves a threshold.", "threshold_shift_of_all_cells_V": {"mean": -0.118, "standard_error": 0.064, "cells": 128, "mean_from_the_stack_with_no_layer": 0.095}, "r2SCAN": {"vacuum_step_hafnia_less_silica_eV": -0.646, "slab_gap_eV": 3.704, "highest_filled_state_shares": {"O": 0.95, "Si": 0.0, "Hf": 0.04, "Dy": 0.0, "In": 0.0}, "lowest_empty_state_shares": {"O": 0.55, "Si": 0.02, "Hf": 0.06, "Dy": 0.01, "In": 0.36}, "threshold_shift_V": -0.046, "largest_force_left_eV_per_angstrom": 0.098, "dopants": {"Dy": {"effective_coordination_number": 5.02, "oxygen_bond_angstrom": 2.242, "share_of_its_oxygens_on_Si": 0.33, "share_of_its_oxygens_on_Hf": 0.75}, "In": {"effective_coordination_number": 3.91, "oxygen_bond_angstrom": 2.07, "share_of_its_oxygens_on_Si": 0.29, "share_of_its_oxygens_on_Hf": 0.71}}, "Si_O_Si_bridges": 44, "oxygens_on_one_Si": 8, "O_O_bonds": 0}, "structure_from_the_learned_potentials": {"cell_angstrom": [10.5, 10.5, 28.0], "elements": "O Si O O Si O O O O O O O Si Si O O Si Si O O Si O O O O O O Si Si O Si Si O Si Si Si O Si O O O Si Si O O O O O Si Si O O Si Si O O O O O O Si O O O O Si O O O O Si O O O O Hf O O Hf O O O O O O O Hf O O O O O O Hf O O O O Hf O O O Hf Hf O O Hf Hf O O O O O O O O Hf O Hf O Hf Hf O Hf O Hf O Hf O Hf Hf O Hf O O Hf O Hf Hf O O Hf O Hf O Dy O In O O Dy O In O", "tags": "1110101000100111000001001001111110110001010111110001001000010100101100101222221122111122212121221122121111222111111212221222212121112121222112111111111111", "positions_angstrom": [[4.144, 5.668, 10.087], [3.129, 7.611, 12.183], [0.11, 2.138, 10.868], [10.174, 3.996, 5.384], [7.491, 2.488, 13.514], [6.128, 1.006, 5.862], [5.876, 1.088, 10.495], [4.032, 7.667, 8.485], [0.287, 7.834, 7.7], [8.171, 8.088, 8.05], [5.334, 10.1, 12.806], [9.475, 1.37, 5.775], [5.433, 10.312, 6.756], [3.545, 4.203, 9.717], [9.63, 8.58, 10.043], [9.329, 0.064, 11.651], [9.619, 8.668, 8.45], [2.504, 10.096, 7.018], [2.319, 4.42, 5.763], [2.261, 8.677, 6.216], [0.765, 8.012, 6.156], [6.696, 6.792, 10.096], [1.303, 0.606, 6.645], [10.314, 9.224, 5.545], [5.243, 0.819, 15.822], [5.412, 8.695, 6.439], [7.575, 3.194, 5.686], [1.242, 5.42, 13.488], [5.683, 10.167, 11.249], [4.553, 3.226, 10.549], [5.44, 6.143, 10.904], [9.088, 1.548, 11.028], [10.113, 4.441, 10.028], [4.936, 7.294, 7.181], [5.079, 3.591, 12.083], [0.648, 3.669, 10.976], [6.409, 2.52, 7.988], [6.594, 1.3, 9.05], [6.242, 6.45, 7.628], [2.095, 3.857, 10.304], [8.523, 5.543, 8.608], [8.754, 9.104, 11.305], [10.264, 0.127, 6.429], [8.163, 1.442, 9.659], [0.597, 4.345, 12.452], [4.585, 9.451, 10.315], [6.017, 4.943, 11.819], [4.783, 7.231, 11.978], [9.132, 2.937, 6.093], [0.816, 5.0, 6.016], [6.099, 10.469, 8.239], [2.543, 8.035, 10.707], [6.217, 2.586, 6.363], [9.75, 4.507, 8.482], [2.309, 6.301, 12.66], [9.269, 3.171, 7.697], [0.504, 5.069, 7.614], [4.152, 6.164, 6.305], [0.719, 6.55, 5.452], [7.108, 9.266, 11.169], [3.755, 4.588, 6.535], [3.837, 3.926, 13.034], [2.544, 9.824, 8.61], [3.454, 4.271, 8.099], [3.039, 8.712, 13.323], [7.463, 6.754, 8.621], [5.983, 2.515, 12.866], [8.433, 2.455, 12.184], [3.888, 0.28, 6.615], [4.923, 3.544, 6.037], [3.391, 8.754, 9.514], [9.679, 10.195, 7.892], [9.219, 0.691, 19.073], [2.711, 2.515, 20.596], [10.485, 2.506, 20.79], [4.115, 7.756, 21.086], [2.743, 0.758, 22.547], [7.995, 0.758, 22.547], [0.429, 5.526, 16.375], [8.946, 8.011, 12.461], [10.479, 6.003, 20.795], [7.989, 4.257, 22.561], [3.802, 4.215, 18.965], [9.128, 4.278, 19.013], [6.119, 6.43, 14.969], [6.926, 3.472, 17.5], [9.362, 4.253, 21.086], [2.739, 4.255, 22.556], [0.304, 0.752, 22.605], [8.906, 7.783, 18.898], [2.702, 6.001, 20.599], [8.916, 5.539, 16.613], [7.952, 6.001, 20.6], [8.154, 5.993, 18.462], [7.962, 2.517, 20.6], [10.486, 9.501, 20.787], [4.164, 0.817, 18.815], [3.818, 7.769, 18.878], [1.453, 2.506, 22.178], [7.992, 7.754, 22.551], [5.563, 8.914, 14.986], [5.55, 7.761, 22.616], [5.181, 7.534, 16.539], [3.857, 10.097, 14.548], [3.793, 6.136, 16.656], [1.506, 0.252, 18.065], [4.115, 4.257, 21.085], [6.704, 2.509, 22.183], [5.232, 9.506, 20.794], [3.215, 2.418, 16.775], [7.768, 3.849, 14.35], [0.237, 6.42, 14.346], [10.125, 2.309, 17.135], [6.438, 8.935, 17.457], [5.185, 3.581, 15.666], [0.3, 7.754, 22.611], [6.825, 4.757, 15.826], [5.555, 0.757, 22.608], [9.367, 7.752, 21.083], [5.548, 4.257, 22.614], [7.99, 9.618, 18.507], [4.121, 0.759, 21.082], [2.74, 7.754, 22.553], [6.699, 6.006, 22.186], [5.236, 2.51, 20.793], [8.514, 2.44, 18.312], [5.228, 6.009, 20.8], [3.119, 9.67, 18.329], [2.709, 9.505, 20.598], [2.841, 5.901, 18.34], [3.358, 3.172, 14.85], [1.186, 6.953, 17.355], [1.452, 9.502, 22.178], [3.045, 1.361, 14.21], [7.961, 9.504, 20.599], [5.22, 2.131, 17.296], [0.298, 4.253, 22.612], [9.372, 0.754, 21.081], [6.702, 9.506, 22.18], [1.385, 4.478, 17.764], [0.843, 9.83, 14.899], [1.448, 6.001, 22.182], [7.0, 0.98, 17.77], [7.068, 10.273, 15.735], [8.89, 9.926, 16.769], [1.953, 2.526, 18.475], [8.054, 8.812, 14.699], [0.178, 0.405, 16.474], [1.737, 4.546, 14.817], [7.7, 1.208, 14.478], [6.645, 7.927, 13.384], [3.557, 9.185, 16.451], [10.037, 8.47, 14.231], [6.443, 6.172, 17.557]]}, "structure_after_r2SCAN": {"cell_angstrom": [10.5, 10.5, 28.0], "elements": "O Si O O Si O O O O O O O Si Si O O Si Si O O Si O O O O O O Si Si O Si Si O Si Si Si O Si O O O Si Si O O O O O Si Si O O Si Si O O O O O O Si O O O O Si O O O O Si O O O O Hf O O Hf O O O O O O O Hf O O O O O O Hf O O O O Hf O O O Hf Hf O O Hf Hf O O O O O O O O Hf O Hf O Hf Hf O Hf O Hf O Hf O Hf Hf O Hf O O Hf O Hf Hf O O Hf O Hf O Dy O In O O Dy O In O", "tags": "1110101000100111000001001001111110110001010111110001001000010100101100101222221122111122212121221122121111222111111212221222212121112121222112111111111111", "positions_angstrom": [[4.133, 5.668, 10.08], [3.119, 7.596, 12.141], [0.13, 2.088, 10.805], [10.174, 3.996, 5.384], [7.538, 2.532, 13.448], [6.128, 1.006, 5.862], [5.865, 1.1, 10.481], [4.032, 7.667, 8.485], [0.287, 7.834, 7.7], [8.171, 8.088, 8.05], [5.331, 10.123, 12.763], [9.475, 1.37, 5.775], [5.433, 10.312, 6.756], [3.554, 4.198, 9.708], [9.646, 8.603, 10.038], [9.299, 0.063, 11.666], [9.619, 8.668, 8.45], [2.504, 10.096, 7.018], [2.319, 4.42, 5.763], [2.261, 8.677, 6.216], [0.765, 8.012, 6.156], [6.689, 6.812, 10.083], [1.303, 0.606, 6.645], [10.314, 9.224, 5.545], [5.251, 0.845, 15.686], [5.412, 8.695, 6.439], [7.575, 3.194, 5.686], [1.245, 5.4, 13.411], [5.683, 10.169, 11.212], [4.608, 3.234, 10.488], [5.434, 6.15, 10.881], [9.101, 1.533, 10.998], [10.128, 4.418, 10.017], [4.936, 7.294, 7.181], [5.118, 3.602, 12.024], [0.664, 3.617, 10.94], [6.409, 2.52, 7.988], [6.594, 1.3, 9.05], [6.242, 6.45, 7.628], [2.115, 3.799, 10.282], [8.523, 5.543, 8.608], [8.739, 9.106, 11.284], [10.264, 0.127, 6.429], [8.164, 1.412, 9.638], [0.61, 4.291, 12.412], [4.581, 9.452, 10.294], [6.044, 4.96, 11.782], [4.769, 7.236, 11.94], [9.132, 2.937, 6.093], [0.816, 5.0, 6.016], [6.099, 10.469, 8.239], [2.525, 8.031, 10.675], [6.217, 2.586, 6.363], [9.75, 4.507, 8.482], [2.314, 6.268, 12.583], [9.269, 3.171, 7.697], [0.504, 5.069, 7.614], [4.152, 6.164, 6.305], [0.719, 6.55, 5.452], [7.102, 9.279, 11.109], [3.755, 4.588, 6.535], [3.854, 3.937, 12.937], [2.544, 9.824, 8.61], [3.454, 4.271, 8.099], [3.03, 8.7, 13.27], [7.463, 6.754, 8.621], [6.025, 2.536, 12.809], [8.469, 2.5, 12.112], [3.888, 0.28, 6.615], [4.923, 3.544, 6.037], [3.386, 8.754, 9.505], [9.679, 10.195, 7.892], [9.252, 0.722, 18.912], [2.753, 2.532, 20.435], [10.527, 2.523, 20.63], [4.157, 7.773, 20.925], [2.785, 0.775, 22.386], [8.036, 0.775, 22.387], [0.432, 5.533, 16.262], [8.909, 7.976, 12.404], [10.521, 6.02, 20.634], [8.031, 4.274, 22.401], [3.842, 4.213, 18.802], [9.17, 4.298, 18.854], [6.129, 6.45, 14.878], [6.93, 3.512, 17.407], [9.404, 4.27, 20.926], [2.781, 4.272, 22.396], [0.346, 0.768, 22.445], [8.957, 7.792, 18.744], [2.744, 6.018, 20.438], [8.914, 5.564, 16.477], [7.994, 6.018, 20.44], [8.175, 6.014, 18.326], [8.003, 2.534, 20.44], [10.527, 9.518, 20.626], [4.186, 0.827, 18.665], [3.867, 7.779, 18.704], [1.494, 2.523, 22.018], [8.033, 7.771, 22.391], [5.572, 8.924, 14.9], [5.592, 7.778, 22.455], [5.182, 7.568, 16.46], [3.868, 10.119, 14.443], [3.812, 6.138, 16.51], [1.526, 0.29, 17.904], [4.157, 4.274, 20.925], [6.745, 2.526, 22.022], [5.273, 9.523, 20.634], [3.242, 2.431, 16.652], [7.813, 3.894, 14.274], [0.23, 6.407, 14.238], [10.148, 2.359, 16.96], [6.473, 8.966, 17.348], [5.214, 3.588, 15.541], [0.342, 7.771, 22.45], [6.827, 4.79, 15.734], [5.597, 0.774, 22.448], [9.409, 7.769, 20.922], [5.59, 4.274, 22.454], [8.058, 9.622, 18.352], [4.162, 0.776, 20.922], [2.781, 7.771, 22.393], [6.741, 6.023, 22.026], [5.278, 2.527, 20.633], [8.545, 2.466, 18.153], [5.27, 6.026, 20.639], [3.121, 9.691, 18.199], [2.751, 9.522, 20.437], [2.863, 5.902, 18.188], [3.372, 3.179, 14.753], [1.192, 6.961, 17.234], [1.493, 9.518, 22.018], [3.044, 1.381, 14.096], [8.003, 9.521, 20.438], [5.249, 2.159, 17.171], [0.339, 4.27, 22.452], [9.414, 0.77, 20.92], [6.743, 9.523, 22.02], [1.415, 4.481, 17.628], [0.857, 9.844, 14.758], [1.489, 6.018, 22.022], [7.047, 1.007, 17.591], [7.072, 10.301, 15.622], [8.944, 9.937, 16.62], [1.98, 2.538, 18.344], [8.053, 8.838, 14.598], [0.203, 0.465, 16.301], [1.755, 4.546, 14.737], [7.757, 1.25, 14.398], [6.642, 7.908, 13.316], [3.57, 9.197, 16.337], [10.029, 8.473, 14.161], [6.453, 6.196, 17.452]]}, "notes_on_the_results": {"known_limit": "Where our DFT code holds a lanthanide's 4f shell in the core, it uses pslibrary's PAW files with an added f projector. That projector was set by agreement with VASP, so a repeat in VASP isn't wholly independent. "}, "run_times": ["melt and quench of 2 cells with the learned potential PET-MAD, 64 runs (154 atoms): 1,740 to 5,097 s each on 4 vCPUs (AMD EPYC, Intel Xeon).", "r²SCAN relaxation in our DFT code, 128 runs (154 atoms): 79 to 1,364 s each on 16 vCPUs (AMD EPYC, Intel Xeon).", "HSE06 single point in our DFT code, 4 runs (154 atoms): 399 to 471 s each on 16 vCPUs (AMD EPYC)."]}